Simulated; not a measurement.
{"subject": "Segregation of Si in place of Ru to the coincidence interface of RuAl(110) with Si-terminated 3C-SiC(111)", "series": ["Guests in place of Ru at the coincidence interface of RuAl(110) with Si-terminated 3C-SiC(111), in which the guest changes", "Si in place of Ru at the interfaces of RuAl (CsCl type), in which the other material or the faces that meet changes"], "method": "Plane-wave PAW r²SCAN, at a cutoff of 450 eV, with no spin–orbit coupling, zero-point energy or entropy. The periodic cell has 316 sites and one guest for every 1.64 nm² of the interface, 12.3 Å from its images. Its size is fixed, and its second interface, whose atoms are held, is 12.6 Å away across the RuAl. The learned potential PET-MAD proposed forms at the interface from 104 starts. r²SCAN relaxed 8 of those forms, mostly the likeliest to be lowest. The perfect crystal, in a cell of 128 sites, was searched likewise. Throughout, the perfect crystal included, the guest replaces one Ru atom. It may prefer another sort of site, which isn't compared here. A guest beside a vacancy wasn't tried, and a large one may lie lower there. Nor was it tried on the sites of the SiC or inside that, where it may lie lower. Relaxations ran to 0.015 eV/Å, looser than the program's default, on 3 k-points with a Gaussian smearing of 0.25 eV. Each energy is a single point on 15 k-points, at a smearing of 0.15 eV, with a search for lower electronic states, extrapolated to no smearing. In those the program solves a few k-points and interpolates to the rest, which isn't its default, and the search's trials take a coarser mesh. The other cells' meshes are about as dense. The other methods are such single points on r²SCAN's lowest structures, scaled to their own volume of RuAl: PBEsol (390 eV, lengths × 0.9975) and RPBE (390 eV, lengths × 1.0131). Neighbours are an element's atoms up to 1.25 times as far as its nearest. A segregation energy is a form's energy less that of the guest's lowest form in the perfect crystal, so a negative one means that the interface binds it. The perfect crystal's lowest form was also relaxed in r²SCAN in a cell of 432 sites. That changes its lowest energy by -0.11 eV in r²SCAN, and the segregation energies count from there. PBEsol and RPBE take r²SCAN's change. Whether the guest would dissolve or precipitate isn't tested.", "known_errors": "In our tests on 6 cases at interfaces, twice the area moved the lowest segregation energy by 0.04 eV on average (8% of the mean size, and at most 0.11 eV), and the change in the work of separation by 0.07 eV on average (8% of the mean size, and at most 0.18 eV). Harder searches on other potentials found a form over 0.05 eV lower, in the bulk or at the interface, in none of 20 random cases, and on the faces in 4 of 20. None of those tests had a compound wire or SiO2. ", "lab_check": "Too few measurements could be compared to pass or fail our segregation energies at interfaces. Against the only one, a loosely measured enthalpy at Al's interface with Al₂O₃, r²SCAN bound the guest too weakly, by 57% of the measured size.", "clean_interface": {"method": "r²SCAN", "surface_cells_of_wire_and_partner": [13, 20], "angle_between_their_shortest_lattice_vectors_deg": 16.1, "wire_strain_percent": 0, "partner_principal_strains_percent": [0.8, -1.3], "wire_thickness_A": 12.6, "partner_thickness_A": 10.4, "wire_atoms_in_a_full_layer": 26, "wire_atoms_added_at_the_interface": 0, "wires_outer_layers": [{"atoms": 26, "spacing_from_the_partners_first_layer_A": 2.27}], "pairs_across_the_interface": {"Al-C": {"shortest_A": 3.01}, "Al-Si": {"shortest_A": 2.57, "within_2.78_A": {"pairs_per_nm2": 5.5, "mean_A": 2.66}}, "Ru-C": {"shortest_A": 2.39, "within_2.66_A": {"pairs_per_nm2": 2.4, "mean_A": 2.45}}, "Ru-Si": {"shortest_A": 2.36, "within_3.08_A": {"pairs_per_nm2": 14.7, "mean_A": 2.55}}}, "work_of_separation_J_m2": 3.78, "work_of_parting_one_layer_within_the_wire_J_m2": 4.19, "found_by": "learned potentials' searches over translations and the number of the wire's formula units, with the lowest forms relaxed in r²SCAN. The orientation and termination were chosen, and the interface was kept sharp."}, "doubts": ["Some of these results are doubtful; see the notes after them."], "in_the_perfect_crystal": [{"form": "in place of Ru", "r²SCAN": {"site_without_the_guest": {"neighbours": "8 Al at a mean 2.58 Å and 6 Ru at a mean 2.98 Å", "Voronoi_volume_A3": 13.3}, "guest_to_neighbours_A": {"Al": [2.71, 2.71, 2.71, 2.71, 2.71, 2.71, 2.71, 2.71], "Ru": [2.87, 2.88, 2.88, 2.88, 2.88, 2.88]}, "guest_Voronoi_volume_A3": 14.2, "largest_move_of_the_host_A": 0.13, "guest_Bader_charge_e": -0.94, "guest_Hirshfeld_moment_muB": 0.0}, "PBEsol": {"guest_Hirshfeld_moment_muB": 0.0}, "RPBE": {"guest_Hirshfeld_moment_muB": 0.0}}], "at_the_interface": [{"form": "in place of Ru, 1.1 Å from the plane", "such_places_per_nm2": 0.61, "r²SCAN": {"site_without_the_guest": {"neighbours": "1 Si at a mean 2.40 Å, 6 Al at a mean 2.60 Å, 4 Ru at a mean 2.96 Å and 2 C at a mean 3.27 Å", "Voronoi_volume_A3": 14.1}, "guest_off_that_site_A": 0.36, "guest_to_neighbours_A": {"Al": [2.52, 2.53, 2.68, 2.73, 2.76, 2.76], "Ru": [2.52, 2.64, 2.69, 2.75], "Si": [2.78, 3.45], "C": [3.46, 3.7, 4.18, 4.29]}, "guest_Voronoi_volume_A3": 14.3, "largest_move_of_the_host_A": 0.32, "guest_Bader_charge_e": -0.61, "guest_Hirshfeld_moment_muB": 0.0, "segregation_energy_eV": -0.65}, "PBEsol": {"guest_Hirshfeld_moment_muB": 0.0}, "RPBE": {"guest_Hirshfeld_moment_muB": 0.0}}, {"form": "in place of Ru, 1.2 Å from the plane", "such_places_per_nm2": 0.61, "r²SCAN": {"site_without_the_guest": {"neighbours": "1 Si at a mean 2.39 Å, 6 Al at a mean 2.58 Å, 4 Ru at a mean 2.96 Å and 3 C at a mean 3.54 Å", "Voronoi_volume_A3": 14.1}, "guest_to_neighbours_A": {"Si": [2.56], "Al": [2.61, 2.63, 2.65, 2.68, 2.74, 2.88], "Ru": [2.64, 2.74, 2.8, 2.85], "C": [3.4, 3.72, 3.76]}, "guest_Voronoi_volume_A3": 14.8, "largest_move_of_the_host_A": 0.24, "guest_Bader_charge_e": -0.83, "guest_Hirshfeld_moment_muB": 0.0, "segregation_energy_eV": -0.58}}, {"form": "in place of Ru, 1.1 Å from the plane", "such_places_per_nm2": 0.61, "r²SCAN": {"site_without_the_guest": {"neighbours": "1 Si at a mean 2.36 Å, 6 Al at a mean 2.60 Å, 4 Ru at a mean 2.96 Å and 3 C at a mean 3.51 Å", "Voronoi_volume_A3": 14.1}, "guest_to_neighbours_A": {"Si": [2.53], "Al": [2.62, 2.63, 2.7, 2.74, 2.75, 2.78], "Ru": [2.64, 2.7, 2.81, 2.92], "C": [3.4, 3.64, 3.79]}, "guest_Voronoi_volume_A3": 14.8, "largest_move_of_the_host_A": 0.26, "guest_Bader_charge_e": -0.79, "guest_Hirshfeld_moment_muB": 0.0, "segregation_energy_eV": -0.5}}, {"form": "in place of Ru, 1.1 Å from the plane", "such_places_per_nm2": 0.61, "r²SCAN": {"site_without_the_guest": {"neighbours": "2 Si at a mean 2.72 Å, 6 Al at a mean 2.61 Å, 4 Ru at a mean 2.98 Å and 2 C at a mean 3.33 Å", "Voronoi_volume_A3": 14.2}, "guest_off_that_site_A": 0.44, "guest_to_neighbours_A": {"Ru": [2.48, 2.62, 2.66, 2.68], "Al": [2.5, 2.54, 2.69, 2.7, 2.77, 2.8], "Si": [2.94, 3.28]}, "guest_Voronoi_volume_A3": 14.2, "largest_move_of_the_host_A": 0.53, "guest_Bader_charge_e": -0.49, "guest_Hirshfeld_moment_muB": 0.0, "segregation_energy_eV": -0.38}}, {"form": "in place of Ru, 3.2 Å from the plane", "such_places_per_nm2": 0.61, "r²SCAN": {"site_without_the_guest": {"neighbours": "8 Al at a mean 2.58 Å and 6 Ru at a mean 3.06 Å", "Voronoi_volume_A3": 13.3}, "guest_off_that_site_A": 0.35, "guest_to_neighbours_A": {"Ru": [2.55, 2.71, 2.75, 2.8, 2.87], "Al": [2.59, 2.59, 2.66, 2.67, 2.76, 2.79, 2.83, 2.85]}, "guest_Voronoi_volume_A3": 13.8, "largest_move_of_the_host_A": 0.3, "guest_Bader_charge_e": -0.73, "guest_Hirshfeld_moment_muB": 0.0, "segregation_energy_eV": -0.32}}, {"form": "in place of Ru, 1.2 Å from the plane", "such_places_per_nm2": 0.61, "r²SCAN": {"site_without_the_guest": {"neighbours": "1 Si at a mean 2.37 Å, 6 Al at a mean 2.56 Å and 4 Ru at a mean 2.98 Å", "Voronoi_volume_A3": 13.8}, "guest_to_neighbours_A": {"Si": [2.46], "Al": [2.53, 2.54, 2.63, 2.75, 2.8, 2.81], "Ru": [2.56, 2.72, 2.8]}, "guest_Voronoi_volume_A3": 14.6, "largest_move_of_the_host_A": 0.24, "guest_Bader_charge_e": -0.84, "guest_Hirshfeld_moment_muB": 0.0, "segregation_energy_eV": -0.26}}, {"form": "in place of Ru, 3.3 Å from the plane (the tightest site)", "such_places_per_nm2": 0.61, "r²SCAN": {"site_without_the_guest": {"neighbours": "8 Al at a mean 2.55 Å and 6 Ru at a mean 3.00 Å", "Voronoi_volume_A3": 12.9}, "guest_to_neighbours_A": {"Al": [2.55, 2.59, 2.65, 2.71, 2.71, 2.72, 2.72, 2.73], "Ru": [2.6, 2.69, 2.89, 2.93, 3.06, 3.23]}, "guest_Voronoi_volume_A3": 13.8, "largest_move_of_the_host_A": 0.2, "guest_Bader_charge_e": -0.95, "guest_Hirshfeld_moment_muB": 0.0, "segregation_energy_eV": 0.27}}, {"form": "in place of Ru, 1.3 Å from the plane (the roomiest site)", "such_places_per_nm2": 0.61, "r²SCAN": {"site_without_the_guest": {"neighbours": "1 C at a mean 2.39 Å, 3 Si at a mean 2.58 Å, 6 Al at a mean 2.77 Å and 4 Ru at a mean 3.22 Å", "Voronoi_volume_A3": 14.6}, "guest_off_that_site_A": 0.93, "guest_to_neighbours_A": {"Al": [2.48, 2.55, 2.68, 2.7, 2.75, 2.95], "Si": [2.56], "Ru": [2.6, 2.63, 2.91], "C": [3.28, 3.62, 3.97]}, "guest_Voronoi_volume_A3": 15.0, "largest_move_of_the_host_A": 0.51, "guest_Bader_charge_e": -0.79, "guest_Hirshfeld_moment_muB": 0.0, "segregation_energy_eV": 0.51}}], "lowest_form": {"segregation_energy_eV": {"r²SCAN": -0.65, "PBEsol": -0.67, "RPBE": -0.67}, "agreement": "The methods agree on the sign. In r²SCAN, PBEsol and RPBE the interface binds the guest. They span 0.02 eV, or 3% of the largest."}, "cohesion": {"method": "The cell is parted between its two materials by 13 Å of vacuum, with a dipole correction, and relaxed. The change in the work of separation is the guest's energy on the faces less that in its lowest form at the interface (Rice and Wang's measure), so a positive one strengthens it and a negative one embrittles it. This is ideal brittle parting, with no plasticity, and it matters only as far as the guest gathers there. r²SCAN relaxed 3 of the potential's forms on the faces. The two materials stay joined at the cell's second interface.", "lab_check": "This sort missed its lab check, of the sign of a guest's effect on adhesion. With the guest in the lowest form that counted on either face, r²SCAN (in some cases r²SCAN+rVV10) had the right sign in 12 of 13 cases where it lowers a measured adhesion, and in 6 of 11 where it raises one (3 of 11 before we found values on oxides' faces unsound, and stopped counting them). With the guest kept on the wire's face those were 9 of 13 and 9 of 11. Most of the measurements are loose, and a bare face can be far more reactive than a real one.", "doubts": ["Some of these results are doubtful; see the notes after them."], "with_the_guest_on_the_face_of_the_wire": {"form": "in place of Ru, in the outermost plane of the face of RuAl", "r²SCAN": {"site_without_the_guest": {"neighbours": "6 Al at a mean 2.58 Å and 4 Ru at a mean 2.98 Å"}, "guest_to_neighbours_A": {"Al": [2.62, 2.62, 2.71, 2.71, 2.72, 2.73], "Ru": [2.71, 2.71, 2.84, 2.84]}, "largest_move_of_the_host_A": 0.28, "guest_Bader_charge_e": -0.87, "guest_Hirshfeld_moment_muB": 0.0, "change_in_work_function_eV": 0.0, "segregation_energy_eV": -1.43}, "PBEsol": {"guest_Hirshfeld_moment_muB": 0.0}, "RPBE": {"guest_Hirshfeld_moment_muB": 0.0}, "change_in_work_of_separation_eV_per_guest": {"r²SCAN": -0.78, "PBEsol": -0.84, "RPBE": -0.67}, "at_this_coverage": {"r²SCAN": {"J_m2": -0.08, "percent_of_the_clean_work": -2.0}}, "agreement": "The methods agree on the sign. In r²SCAN, PBEsol and RPBE it lowers the work of separation of the interface. They span 0.17 eV, or 20% of the largest."}, "with_the_guest_on_the_face_of_the_other_material": {"form": "1.4 Å beyond the outermost plane of the face of SiC, with one Ru site left empty on the other face", "r²SCAN": {"site_without_the_guest": {"neighbours": "6 Al at a mean 2.58 Å and 4 Ru at a mean 2.98 Å"}, "guest_to_neighbours_A": {"C": [2.2], "Si": [2.35, 2.36, 2.36]}, "largest_move_of_the_host_A": 0.25, "guest_Bader_charge_e": 0.18, "guest_Hirshfeld_moment_muB": 0.05, "change_in_work_function_eV": -0.16, "segregation_energy_eV": -1.01}, "PBEsol": {"guest_Hirshfeld_moment_muB": 0.07}, "RPBE": {"guest_Hirshfeld_moment_muB": 0.06}, "change_in_work_of_separation_eV_per_guest": {"r²SCAN": -0.36, "PBEsol": -0.57, "RPBE": -0.52}, "at_this_coverage": {"r²SCAN": {"J_m2": -0.04, "percent_of_the_clean_work": -0.9}}, "agreement": "The methods agree on the sign. In r²SCAN, PBEsol and RPBE it lowers the work of this parting, which isn't the easiest. They span 0.21 eV, or 37% of the largest."}, "notes_on_the_results": {"doubts": ["In r²SCAN, PBEsol and RPBE, on the faces, the cell without the guest is magnetic, and the guest can change its moments."]}}, "structure": {"about": "The lowest form at the interface, relaxed in r²SCAN, in Å, from the guest outwards. The interface is normal to z.", "cell": [[-8.948, 8.436, 0.0], [-5.965, -12.655, 0.0], [-0.541, -0.177, 22.971]], "atoms": "Si 0.00 0.00 0.00; Al 1.54 -0.03 -1.99; Ru 2.49 0.00 0.40; Al -1.64 -0.01 -1.93; Ru -0.04 1.99 -1.73; Al 1.45 -2.25 0.14; Ru -0.08 -2.03 -1.76; Al -1.56 -2.23 0.19; Ru -2.63 0.12 0.80; Al 1.51 2.29 0.26; Al -1.51 2.30 0.22; Si -0.91 -0.06 2.63; Si 2.09 0.80 2.62; C 0.32 1.23 3.21; C -0.44 -1.76 3.22; Si 1.32 -2.19 2.67; Ru -0.06 -0.01 -3.93; Si -0.15 3.01 2.64; Ru 2.90 2.09 -1.83; Ru 2.92 -2.14 -1.82; Ru -3.03 2.05 -1.74; Ru -3.02 -2.11 -1.76; C -2.67 0.39 3.20; Ru 0.00 4.25 0.47; C 2.56 -0.90 3.32; Ru 0.07 -4.29 0.34; Si -1.72 -3.10 2.61; Si -3.14 2.15 2.64; Al -1.54 2.09 -3.88; Al 1.44 2.10 -3.93; Al 4.36 -0.03 -1.70; Al 1.45 -2.13 -3.92; Al -1.54 -2.13 -3.92; Al 4.29 2.08 0.20; Al 1.42 4.23 -1.75; Al -1.51 4.22 -1.71; Si -3.92 -0.92 2.65; Al -4.52 -0.03 -1.73; Al -1.52 -4.24 -1.78; Al 1.41 -4.25 -1.86; Al 4.35 -2.19 0.20; Ru 2.99 -0.02 -3.94; Al -4.42 -2.22 0.22; Al -4.52 2.07 0.26; Ru -3.07 -0.03 -3.93; C -1.89 3.32 3.35; C 3.32 2.06 3.30; Ru 2.91 -4.31 0.33; Ru 3.00 4.25 0.30; Ru -3.05 4.21 0.40; Si 4.28 -1.29 2.69; Ru -2.96 -4.33 0.54; Si 0.32 1.21 5.14; Si 2.81 3.77 2.64; C -3.43 -2.59 3.29; C 1.82 -3.85 3.35; Si -0.43 -1.76 5.15; C 1.12 4.13 3.42; Si 0.53 -5.03 2.62; Ru -0.05 4.21 -3.84; Ru 5.64 -0.01 0.86; Ru -0.06 -4.23 -3.91; Si -2.66 0.36 5.16; C 0.81 -0.48 5.78; Si 2.56 -0.91 5.20; C -1.18 -4.70 3.38; Ru -5.85 -0.23 0.87; Si 5.05 1.67 2.69; Si -2.46 4.96 2.61; Si 3.55 -4.25 2.61; C -1.42 1.61 5.79; Al 1.45 -0.01 -6.01; Al -1.54 -0.02 -6.02; Al 4.44 -2.15 -3.88; Al 4.43 2.11 -3.92; C -2.16 -1.34 5.77; Al -4.52 2.09 -3.88; Si 0.52 5.71 2.65; Al -4.54 -2.13 -3.89; Ru -0.05 2.10 -6.00; Ru -0.02 -2.14 -6.00; Al 4.42 4.19 -1.86; Al 4.43 -4.25 -1.76; C -4.88 2.51 3.31; Al -4.52 -4.23 -1.70; Ru -3.01 4.19 -3.82; Ru 2.92 4.21 -3.90; C 5.57 -0.05 3.22; Si -1.91 3.32 5.21; Ru 2.94 -4.26 -3.87; Ru 5.88 2.03 -1.78; Ru -3.04 -4.22 -3.86; Si 3.31 2.06 5.19; Al -1.57 6.29 0.29; Al -1.43 -6.34 0.18; Al 1.42 6.35 0.23; C 1.58 2.44 5.83; C -5.65 -0.43 3.22; Si -4.53 -3.96 2.54; C 4.78 -2.99 3.31; Ru -6.00 -2.12 -1.72; Ru -0.07 6.37 -1.74; Al 1.41 -6.48 0.28; Ru -0.01 -6.38 -1.84; Si -3.42 -2.60 5.16; Si 1.82 -3.85 5.21; C 0.08 -3.43 5.82; Si 1.09 4.15 5.24; Si -2.46 -5.88 2.66; C 3.83 0.35 5.80; Ru 2.96 -2.13 -6.01; Ru -3.02 2.08 -6.00; Ru 2.95 2.11 -6.02; Ru 5.91 -0.02 -3.85; Ru -3.04 -2.13 -6.00; C 3.07 -2.59 5.84; Si -1.17 -4.70 5.22; Ru -6.00 -0.03 -3.86; C -1.20 6.22 3.29; Ru 2.94 6.33 -1.80; Ru 2.93 -6.41 -1.74; Ru -3.04 6.36 -1.73; C 4.06 5.06 3.28; C -4.40 0.77 5.77; C -0.66 4.57 5.83; Al -1.53 4.21 -5.96; Al 4.44 -0.01 -6.01; Al 1.45 4.22 -6.00; Al 1.46 -4.24 -5.99; Al -1.55 -4.23 -6.02; Al -4.53 -0.02 -6.03; Si -4.89 2.49 5.19; Al 1.44 6.32 -3.89; Al -1.54 6.31 -3.87; C 1.05 -6.74 3.29; Si 5.56 -0.07 5.17; Si -6.91 -1.70 2.66; Al 1.46 -6.35 -3.92; Al -1.53 -6.34 -3.92; Al 7.34 2.09 0.16; Si 4.78 -3.00 5.19; Si -5.66 -0.47 5.16; C 6.30 2.93 3.29; Si 0.81 -0.49 7.68; C -2.92 -4.29 5.80; C -3.65 3.74 5.82; Si -1.42 1.61 7.68; C 1.76 7.04 3.32; C -5.16 -2.17 5.75; Si -2.16 -1.35 7.68; C 4.56 3.32 5.80; Si 2.78 -7.12 2.70; Ru -0.03 -0.01 -8.11; Si -1.18 6.24 5.18; Si 1.57 2.44 7.72; Si 4.05 5.03 5.18; C 2.33 5.41 5.84; C -0.93 -0.08 8.30; C 2.32 -5.55 5.83; Al -1.48 -2.12 -8.01; Si -0.19 -8.01 2.58; Si 0.08 -3.43 7.70; Si -1.61 7.90 2.62; Al 1.43 2.13 -8.08; Al 1.51 -2.12 -8.09; Ru -0.09 -8.49 0.28; Al -1.53 2.09 -8.10; Ru -0.19 8.48 0.65; Al 4.45 -4.25 -5.95; Al 4.44 4.22 -6.01; Si 1.06 -6.77 5.18; Si 3.82 0.34 7.70; Al -4.51 -4.23 -5.99; C 2.07 0.75 8.33; Al 7.41 2.08 -3.88; Ru 2.94 0.02 -8.11; Si 6.29 2.91 5.17; C -0.66 -6.39 5.84; C 1.33 -2.17 8.31; Ru -0.04 6.32 -5.97; Si 3.06 -2.59 7.72; Ru -3.02 -0.04 -8.17; Ru 5.93 2.11 -6.03; Al -1.54 8.43 -1.72; Ru -0.04 -6.34 -6.03; Ru -6.04 -2.13 -5.99; C -0.17 2.86 8.32; Al 1.45 -8.50 -1.78; Si -4.40 0.76 7.69; Si 1.80 7.08 5.19; Si -0.66 4.56 7.71; C 6.81 1.19 5.74; C -1.66 -3.05 8.32; C -3.16 2.03 8.30; Ru -0.04 4.24 -8.11; Ru -0.01 -4.24 -8.14; Ru -3.05 6.30 -5.97; C -3.90 -0.94 8.29; Ru 2.95 6.33 -6.01; Ru 2.95 -6.35 -6.01; Ru -0.04 8.43 -3.85; Si -2.91 -4.30 7.69; Si -3.65 3.74 7.70; C -2.90 6.68 5.81; Ru -0.03 -8.47 -3.90; C 0.06 7.52 5.78; Si -5.16 -2.19 7.66; Al -4.48 2.08 -8.11; Al 4.42 -2.12 -8.13; Al -4.59 -2.11 -8.04; C 4.33 -1.33 8.35; Si 4.56 3.31 7.69; Al 4.46 2.11 -8.16; C 2.84 3.72 8.32; Ru -3.02 4.18 -8.08; Ru 2.97 -4.26 -8.09; Ru 2.96 4.21 -8.13; Ru -3.03 -4.18 -8.17; Si 2.32 5.41 7.71; C -0.38 9.23 3.14; Si 2.32 -5.55 7.71; C 0.59 -5.12 8.33; C 5.07 1.60 8.30; C -2.39 4.97 8.33; Ru 5.92 -0.01 -8.07; C 3.56 -4.30 8.33; Si -0.67 -6.39 7.71; Ru -6.02 0.01 -8.14; C 0.59 5.83 8.30; Si -0.94 -0.08 10.19; C -4.65 -3.88 8.28; Al 1.44 0.03 -10.16; Al -1.53 -0.02 -10.17; Si 6.80 1.18 7.66; Al -1.59 6.31 -8.01; Ru -0.03 -2.04 -10.15; Al 1.50 6.31 -8.08; C 1.57 -8.48 5.78; Al -1.51 -6.33 -8.13; Al 1.44 -6.34 -8.14; Al -1.54 8.41 -5.96; Ru 0.03 2.12 -10.20; Al 1.46 -8.44 -6.00; Si 2.06 0.72 10.24; Si 1.31 -2.16 10.21; Si -0.40 9.20 5.11; C -2.40 -5.98 8.33; Si -2.90 6.67 7.71; Si -0.14 2.84 10.23; Si 0.07 7.51 7.67; Ru -2.97 -2.23 -10.08; Si -1.66 -3.03 10.24; Si -3.15 2.02 10.18; Ru 2.90 -2.09 -10.26; C 0.32 1.12 10.84; C -6.89 -1.77 8.28; Ru 3.01 2.13 -10.29; C -0.43 -1.76 10.78; Ru -3.00 2.04 -10.36; Si -3.90 -0.97 10.21; Al 4.40 -0.04 -10.11; Al -1.54 4.17 -10.09; Al 1.56 -4.16 -10.11; Al 1.47 4.26 -10.16; Al -1.43 -4.24 -10.18; Al -4.56 0.00 -10.15; C -2.71 0.33 10.84; C 2.59 -0.96 10.85; Si 4.32 -1.36 10.26; Si 2.81 3.71 10.21; Al 7.44 2.09 -8.16; C 2.81 -7.25 8.34; Si 0.60 -5.10 10.22; C 3.32 2.01 10.78; Si 5.06 1.62 10.19; C -1.89 3.23 10.89; Si 1.57 -8.50 7.69; C 1.09 4.13 10.76; C -0.16 -8.09 8.33; C -1.66 7.94 8.31; C -3.39 -2.65 10.80; Si 3.55 -4.28 10.21; Si -2.38 4.97 10.24; Ru -0.04 8.39 -8.09; C 1.83 -3.83 10.87; Ru -0.02 -8.44 -8.16; Si 0.59 5.83 10.21; Al 4.49 -4.23 -10.07; Si -4.63 -3.86 10.16; Al 4.49 4.24 -10.13; C -1.14 -4.77 10.85; Ru -0.20 6.32 -10.09; Si -6.12 1.12 10.26; Ru -5.86 -2.16 -10.27; Al -4.60 -4.33 -10.23; Si -2.42 -5.98 10.22; Ru 5.99 2.00 -10.33; Ru 0.04 -6.29 -10.46; C -4.93 2.45 10.90; C -5.63 -0.60 10.83; C 5.60 -0.06 10.94; Ru -3.05 6.29 -10.22; Ru 2.94 6.40 -10.22; Si -6.89 -1.81 10.18; Ru 2.92 -6.33 -10.34; C -1.12 6.23 10.78; C -4.11 5.36 10.81; C -4.14 -5.55 10.81; C 1.06 -6.82 10.87; Si -1.62 7.91 10.21; Si -0.18 -8.11 10.21; Al -1.56 8.44 -10.07; Al 1.44 -8.54 -10.17; C -1.90 -7.67 10.89; C -0.39 9.18 10.80; C 0.34 -9.77 10.84"}, "notes_on_the_results": {"doubts": ["In r²SCAN, at the interface, the cell without the guest is magnetic, which may be an artefact."]}, "run_times": ["relaxations with the learned potential PET-MAD, which propose the guest's sites, 3 runs (128 to 316 atoms): 51 to 1,340 s each on 16 vCPUs (AMD EPYC).", "r²SCAN relaxation, 3 runs (128 atoms): 80 to 97 s each on 8 vCPUs (AMD EPYC).", "r²SCAN single point, with a search for lower electronic states, in the DFT code (128 atoms): 162 s on 16 vCPUs (AMD EPYC).", "r²SCAN single point, with a search for lower electronic states, in the DFT code, 5 runs (128 to 316 atoms): 28 to 324 s each on one H200.", "PBEsol stresses of the perfect crystal, for its lattice, in the DFT code (2 atoms): 5 s on 16 vCPUs (AMD EPYC).", "PBEsol single point, with a search for lower electronic states, in the DFT code (128 atoms): 84 s on 16 vCPUs (AMD EPYC).", "PBEsol single point, with a search for lower electronic states, in the DFT code, 4 runs (128 to 316 atoms): 22 to 43 s each on one H100.", "RPBE stresses of the perfect crystal, for its lattice, in the DFT code (2 atoms): 5 s on 16 vCPUs (AMD EPYC).", "RPBE single point, with a search for lower electronic states, in the DFT code (128 atoms): 130 s on 16 vCPUs (AMD EPYC).", "RPBE single point, with a search for lower electronic states, in the DFT code, 4 runs (128 to 316 atoms): 21 to 46 s each on one H100.", "r²SCAN relaxation, 3 runs (316 atoms): 16 to 52 s each on one H200.", "r²SCAN relaxation, 11 runs (316 atoms): 280 to 1,082 s each on 16 vCPUs (AMD EPYC, Intel Xeon).", "r²SCAN single point, with a search for lower electronic states, in the DFT code, 15 runs (128 to 432 atoms): 35 to 188 s each on one H100.", "PBEsol single point, with a search for lower electronic states, in the DFT code, 2 runs (316 atoms): 38 to 41 s each on one H200.", "RPBE single point, with a search for lower electronic states, in the DFT code, 2 runs (316 atoms): 34 to 41 s each on one H200.", "r²SCAN relaxation, 7 runs (316 to 432 atoms): 19 to 129 s each on one H100."]}